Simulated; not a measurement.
{"formula": "MgCdCo2F8", "space_group": "Cmmm", "property": "electric field gradients and quadrupole couplings", "method": {"name": "r²SCAN+U (U = 2.3 eV on Co)", "program": "dft", "known_error": "In our tests on 74 crystals, none a known magnet or with a U, 83 quadrupole couplings lay typically 10% from the measured ones, but small ones can be far off, and in four salts with nearly degenerate d orbitals Fe's Mössbauer splittings were mostly 1.6 to 3 times too large."}, "notes": ["The gradients are for atoms at rest. Vzz is the tensor's principal value of largest size. A coupling is the size of eQVzz/h, for the isotope's tabulated quadrupole moment Q (Stone, IAEA, INDC(NDS)-0833, 2021). A site's number counts its element's sites in the structure's order.", "The gradients are those of the magnetic state, whose order, uneven filling of the orbitals or slight distortion can give a site a gradient or an asymmetry that the structure's symmetry forbids. Where it makes a site's atoms differ, the largest is given. An NQR line leaves out the hyperfine field of that order, which would split it.", "The remaining notes are on the crystal's structure and ground state.", "In our tests on five chlorides and bromides, the gap in r²SCAN with a U was up to 1.5 eV too narrow. We have tested no fluoride, whose gap may be several eV too narrow.", "r²SCAN+U can choose the wrong magnetic order, or give one to a crystal that really has none."], "caution": "Some of these results are doubtful; see the notes after them.", "values": {"sites": {"Mg": {"Vzz_1e21_V_per_m2": 0.33, "asymmetry": 0.99, "isotope": "25Mg", "quadrupole_coupling_size_MHz": 1.6, "highest_NQR_line_MHz": 0.425}, "Cd": {"Vzz_1e21_V_per_m2": 7.39, "asymmetry": 0.07}, "Co": {"Vzz_1e21_V_per_m2": -9.48, "asymmetry": 0.09, "Vzz_axis": "along c", "isotope": "59Co", "quadrupole_coupling_size_MHz": 96.3, "highest_NQR_line_MHz": 20.6}, "F1": {"Vzz_1e21_V_per_m2": -7.2, "asymmetry": 0.17}, "F2": {"Vzz_1e21_V_per_m2": -6.75, "asymmetry": 0.07}, "F3": {"Vzz_1e21_V_per_m2": -5.83, "asymmetry": 0.82}}}, "structure": {"cell": {"a": 6.711, "b": 6.788, "c": 6.491}, "sites": [["Mg", "2a", 0, 0, 0], ["Cd", "2d", 0, 0, 0.5], ["Co", "4l", 0, 0.5, 0.2405], ["F", "4i", 0, 0.2992, 0], ["F", "4j", 0, 0.3203, 0.5], ["F", "8o", 0.2002, 0, 0.2261]], "relaxed_in": "r²SCAN+U (U = 2.3 eV on Co)", "starting_structure": "a calculated one from the Alexandria database"}, "ground_state": {"method": "r²SCAN+U", "program": "dft", "energy_above_hull_meV_per_atom": 26, "magnetic_order": "antiferromagnetic"}, "notes_on_the_results": {"notes": ["By Löwdin's projections, Co's d orbitals hold 7.18 electrons, and dxy + dx²−y² − (dxz + dyz)/2 − dz² is −0.31, with z along the axis of Vzz. These counts move charge from anions to cations, so they compare only between sites with like neighbours, and to about 0.03 electron. A positive imbalance makes Vzz more positive, but uneven p orbitals, which aren't counted, often outweigh it.", "Where the asymmetry is near 1, Vzz's sign and axis say little.", "The remaining notes are on the crystal's structure and ground state.", "The electrons with a U may settle in several states, and this is the lowest that a search found in this cell."]}, "run_times": {"this_property": ["r²SCAN+U single point with electric field gradients (24 atoms, 128 k-points, spin-polarised): 20 s on 16 vCPUs (AMD EPYC).", "r²SCAN+U single point (24 atoms, 128 k-points, spin-polarised): 36 s on 16 vCPUs (Intel Xeon).", "Together these used 15 vCPU-minutes."]}}